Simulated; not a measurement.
{"formula": "RbTi2Br8", "space_group": "P-1", "property": "electric field gradients and quadrupole couplings", "method": {"name": "r²SCAN+U+rVV10 (U = 1.4 eV on Ti)", "program": "dft", "known_error": "In our tests on 74 crystals, none a known magnet or with a U, 83 quadrupole couplings lay typically 10% from the measured ones, but small ones can be far off, and in four salts with nearly degenerate d orbitals Fe's Mössbauer splittings were mostly 1.6 to 3 times too large."}, "notes": ["The gradients are for atoms at rest. Vzz is the tensor's principal value of largest size. A coupling is the size of eQVzz/h, for the isotope's tabulated quadrupole moment Q (Stone, IAEA, INDC(NDS)-0833, 2021). A site's number counts its element's sites in the structure's order.", "The gradients are those of the magnetic state, whose order, uneven filling of the orbitals or slight distortion can give a site a gradient or an asymmetry that the structure's symmetry forbids. Where it makes a site's atoms differ, the largest is given. An NQR line leaves out the hyperfine field of that order, which would split it.", "The remaining notes are on the crystal's structure and ground state.", "r²SCAN+U+rVV10 can choose the wrong magnetic order, or give one to a crystal that really has none.", "A U can give moments to a compound with one d electron that really has none, as it does the metal SrVO₃, and VO₂, whose ions really pair.", "With a U, an order of the d orbitals can distort a crystal far more than it really does."], "caution": "Some of these results are doubtful; see the notes after them.", "values": {"sites": {"Rb": {"Vzz_1e21_V_per_m2": -1.14, "asymmetry": 0.06, "isotope": "87Rb", "quadrupole_coupling_size_MHz": 3.69, "highest_NQR_line_MHz": 1.85}, "Ti": {"Vzz_1e21_V_per_m2": 3.7, "asymmetry": 0.46, "isotope": "49Ti", "quadrupole_coupling_size_MHz": 22.1, "highest_NQR_line_MHz": 4.63}, "Br1": {"Vzz_1e21_V_per_m2": 12.3, "asymmetry": 0.35, "Vzz_axis": "towards a neighbouring Ti", "isotope": "79Br", "quadrupole_coupling_size_MHz": 92.1, "highest_NQR_line_MHz": 47.0}, "Br2": {"Vzz_1e21_V_per_m2": 12.3, "asymmetry": 0.2, "Vzz_axis": "towards a neighbouring Ti", "isotope": "79Br", "quadrupole_coupling_size_MHz": 91.6, "highest_NQR_line_MHz": 46.1}, "Br3": {"Vzz_1e21_V_per_m2": 12.1, "asymmetry": 0.33, "Vzz_axis": "towards a neighbouring Ti", "isotope": "79Br", "quadrupole_coupling_size_MHz": 90.6, "highest_NQR_line_MHz": 46.1}, "Br4": {"Vzz_1e21_V_per_m2": 12.2, "asymmetry": 0.08, "Vzz_axis": "along c (towards a neighbouring Ti)", "isotope": "79Br", "quadrupole_coupling_size_MHz": 91.3, "highest_NQR_line_MHz": 45.7}}}, "structure": {"cell": {"a": 6.733, "b": 6.754, "c": 9.425, "alpha": 90.22, "beta": 90.66, "gamma": 119.33}, "sites": [["Rb", "1a", 0, 0, 0], ["Ti", "2i", 0.3341, 0.6693, 0.2547], ["Br", "2i", 0.0011, 0.6755, 0.3263], ["Br", "2i", 0.3183, 0.3253, 0.3246], ["Br", "2i", 0.3261, 0.0025, 0.6732], ["Br", "2i", 0.3351, 0.6706, 0.0003]], "relaxed_in": "r²SCAN+U+rVV10 (U = 1.4 eV on Ti)", "starting_structure": "a calculated one from the Alexandria database"}, "ground_state": {"method": "r²SCAN+U+rVV10", "program": "dft", "energy_above_hull_meV_per_atom": 112, "magnetic_order": "ferromagnetic", "kind_of_order_is_decided_in_this_method": false}, "notes_on_the_results": {"notes": ["By Löwdin's projections, Br1's p orbital along the axis of Vzz holds 1.68 electrons, and the two across it 1.85 each on average; Br2's p orbital along the axis of Vzz holds 1.69 electrons, and the two across it 1.85 each on average; Br4's p orbital along the axis of Vzz holds 1.69 electrons, and the two across it 1.87 each on average. These counts move charge from anions to cations, so they compare only between sites with like neighbours, and to about 0.03 electron. In our tests an imbalance of under 0.2 electron followed the gradient poorly.", "At Rb and Ti, a coarser mesh of k-points may change the gradient by up to a quarter, or by 0.04 × 10²¹ V/m² where it is small.", "The remaining notes are on the crystal's structure and ground state.", "The crystal's relaxation began in space group P-3m1 with 11 atoms in the primitive cell, and didn't keep that symmetry.", "The magnetic order is undecided, since the lowest states are too close to rank with confidence.", "The electrons with a U may settle in several states, and this is the lowest that a search found in this cell.", "The ground state's Fermi level lies less than 0.1 eV above a gap of about 2.1 eV, with 1 electron between them for every 11 atoms, and about 0.1 eV below a gap of about 0.7 eV, with 1 hole between them for every 11 atoms.", "The crystal comes out as a metal with its U, which suits insulators: a U favours moments, and an order of charges or orbitals that would open a gap can be missed."]}, "run_times": {"this_property": ["r²SCAN+U+rVV10 single point with electric field gradients, 2 runs (11 atoms, spin-polarised): 1.8 min (288 k-points) and 3.1 min (600 k-points) on 16 vCPUs (Intel Xeon).", "r²SCAN+U+rVV10 single point (11 atoms, 320 k-points, spin-polarised): 2.2 min on 16 vCPUs (Intel Xeon).", "Together these used 1.9 vCPU-hours."]}}